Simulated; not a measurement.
{"formula": "Mg6NiPd5", "space_group": "Cmmm", "property": "Bader charges", "method": {"name": "r²SCAN, with Bader's analysis of the density", "program": "our DFT code", "known_error": "In our tests on over 100 crystals, our DFT code's and VASP's mean charges of an element differed by 0.01 e in the median, and by about 0.3 e at most, in perchlorates, where our DFT code's match a calculation with all the electrons."}, "notes": ["Sites are numbered by element in the order of the structure's list, and are given only where an element's atoms differ by 0.05 e or more.", "A Bader charge is not an oxidation state: in a salt it's usually smaller, and in an alloy it also counts how the atoms share the space.", "Our own script averages the atoms' charges, and gives any maximum of the density on a bond between two like atoms of a non-metal or metalloid to those atoms.", "Electrons between the atoms, as in an electride, count as an atom's unless the density has a maximum there."], "structure": {"cell": {"a": 4.293, "b": 12.883, "c": 6.671}, "sites": [["Mg", "4k", 0, 0, 0.2463], ["Mg", "8n", 0, 0.3349, 0.2472], ["Ni", "2b", 0.5, 0, 0], ["Pd", "2c", 0.5, 0, 0.5], ["Pd", "4i", 0, 0.1646, 0], ["Pd", "4j", 0, 0.1672, 0.5]], "relaxed_in": "r²SCAN", "starting_structure": "a calculated one from the Alexandria database"}, "values": {"mean_charges_e": {"Mg": 1.58, "Ni": -1.25, "Pd": -1.64}, "charges_of_unlike_sites_e": {"Pd1": -1.66, "Pd2": -1.73, "Pd3": -1.54}, "mean_basin_volumes_Å3": {"Mg": 5.5, "Ni": 21.6, "Pd": 26.0}}, "ground_state": {"method": "r²SCAN", "program": "our DFT code", "energy_above_hull_meV_per_atom": 17, "magnetic_order": "none"}, "run_times": {"this_property": ["Our DFT code, r²SCAN single point with Bader charges (12 atoms, 480 k-points): 61 s on 4 vCPUs (AMD EPYC)."]}}